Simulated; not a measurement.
{"material": "amorphous SiO₂/largely crystalline HfO₂ with an oxide layer of 50% Ta and 50% Y, at 3.6×10¹⁴ cations/cm²", "family": "thinner and thicker dipole layers between amorphous silica and largely crystalline hafnia", "design": {"dopant": "Y", "codopant": "Ta", "share": 50, "cations": 4}, "added_cations_1e14_per_cm2": {"Ta": 1.81, "Y": 1.81}, "method": "Learned potentials made this structure. NEP89 quenched the two films, and PET-MAD relaxed them, and then, with every mass set to 25 u, melted the middle of the stack at 5000 K, held it at 3200 K for 4.5 ps, cooled it to 1400 K in 9 ps and then to 100 K, and relaxed it. r²SCAN at 500 eV (PAW, Γ point, dipole correction) then relaxed it for up to 12 steps, towards 0.12 eV/Å. Atoms tagged 0 stayed where the potentials put them, and those tagged 2 moved as one body. The undoped stacks' and crystalline oxides' values were calculated beforehand in the DFT code, with the same PAW files. A threshold shift is the vacuum step of a blank, which is the same stack with a layer of HfO₂, less this stack's. The blank's layer has as many cations as this one. What HSE06 adds to the blank is taken from a blank with eight. No cell was tested for whether bonds still join the silica to the hafnia.", "check_against_measurements": "At this dose the method failed its check. With La, Al and Y, mean shifts from the blank were 0.165 V off, where predicting no shift gives 0.166, though the three came out in the measured order. From the stack with no layer, which wasn't the check's zero, they were 0.05 V off. The measured values were interpolated or scaled from other doses, and the other elements and quantities are unchecked at this one. Measured with Ta alone, in other stacks: about +0.1 V from a cap of unknown dose (Sato et al., VLSI Symposium 2008). Measured with Y alone, in other stacks: −0.14 V for 0.1 nm of its oxide, and −0.22 V for 0.7 nm (Zheng et al., IEEE Transactions on Electron Devices, 2022).", "limits": "There is no silicon channel, gate metal or fixed charge, and the layer was put at the interface by hand. The potentials have no explicit long-range electrostatics. PET-MAD's energies favour large dipoles more than r²SCAN's do, so it probably exaggerates differences between layers. The slab's free faces can set its gap. The melt's height is fixed by an assumed volume for each oxide, which the added thickness mostly repeats.", "note": "This is one small glass. Its step scatters from glass to glass by 0.6 to 1.2 V, depending on the layer, so only the mean of many is a prediction. A state's shares are as the DFT code divides it among the atoms, and another division would give other shares.", "zero_of_the_shifts": "The blank only adds HfO₂ to HfO₂, which should shift nothing, yet its vacuum step lies 0.21 ± 0.05 V from that of the stack with no layer, for an unknown cause. So the zero of these shifts is unsure by about that much, and those from the blank were mostly more negative than the measured ones. This layer's mean shift is negative from the blank and positive from the stack with no layer, so the calculation doesn't show which way it moves a threshold.", "threshold_shift_of_all_cells_V": {"mean": -0.13, "standard_error": 0.082, "cells": 127, "mean_from_the_stack_with_no_layer": 0.084}, "r2SCAN": {"vacuum_step_hafnia_less_silica_eV": -2.557, "slab_gap_eV": 2.999, "highest_filled_state_shares": {"Si": 0.04, "O": 0.95, "Hf": 0.0, "Y": 0.01, "Ta": 0.0}, "lowest_empty_state_shares": {"Si": 0.0, "O": 0.4, "Hf": 0.6, "Y": 0.0, "Ta": 0.0}, "threshold_shift_V": 1.2, "largest_force_left_eV_per_angstrom": 0.06, "dopants": {"Ta": {"effective_coordination_number": 4.43, "oxygen_bond_angstrom": 1.9, "share_of_its_oxygens_on_Si": 0.4, "share_of_its_oxygens_on_Hf": 0.5}, "Y": {"effective_coordination_number": 5.34, "oxygen_bond_angstrom": 2.268, "share_of_its_oxygens_on_Si": 0.69, "share_of_its_oxygens_on_Hf": 0.38}}, "Si_O_Si_bridges": 42, "oxygens_on_one_Si": 12, "O_O_bonds": 0}, "structure_from_the_learned_potentials": {"cell_angstrom": [10.5, 10.5, 28.0], "elements": "Si Si O O O O Si Si O Si Si Si O O Si O O O O O Si Si Si O Si Si O O Si Si O Si O O O O O Si Si O O O O O O O O O O O Si O Si O O O Si O O O Si O O O O O O O O Si Si O O O O O O O O Hf Hf O Hf Hf O O Hf O O Hf Hf O O O Hf O O O O O O O Hf O O Hf Hf Hf Hf O O Hf Hf O O O Hf Hf O O O O O O Hf O O Hf Hf O O O O Hf O O Hf O O O Hf O Hf O Y O O O Y O O O O Ta O Ta", "tags": "010100010111011111010101011000001110111100011011101101011010000110011010122222112222222112211212121211111112222112212221112122121212211111221111111111111111", "positions_angstrom": [[0.085, 1.847, 6.303], [1.108, 8.218, 9.364], [5.733, 1.923, 8.965], [1.457, 2.647, 11.302], [9.48, 2.924, 5.672], [9.494, 8.159, 6.243], [8.336, 3.964, 6.298], [1.116, 9.527, 11.985], [6.788, 7.422, 6.013], [3.072, 2.773, 11.349], [6.781, 2.338, 10.157], [4.772, 9.351, 14.011], [6.843, 3.628, 5.724], [3.285, 6.753, 11.757], [4.698, 7.45, 11.377], [3.822, 1.653, 12.142], [5.863, 6.323, 11.498], [10.066, 9.759, 11.561], [8.656, 5.58, 6.194], [9.158, 7.983, 13.29], [0.212, 9.227, 6.594], [0.388, 3.84, 11.139], [4.4, 2.756, 8.57], [9.873, 3.719, 12.417], [8.275, 7.118, 6.675], [8.707, 7.183, 9.822], [1.779, 9.082, 10.569], [4.267, 8.167, 5.231], [3.259, 9.254, 5.982], [3.869, 7.798, 8.35], [1.657, 8.867, 5.87], [5.261, 3.991, 5.985], [7.567, 1.963, 14.079], [8.308, 5.839, 10.649], [1.81, 5.399, 13.691], [4.216, 2.88, 5.36], [4.839, 8.608, 12.556], [7.348, 0.321, 14.059], [8.74, 9.027, 12.076], [3.548, 3.186, 9.848], [1.594, 2.156, 5.754], [10.28, 0.24, 6.107], [2.362, 7.375, 8.778], [4.656, 7.944, 9.808], [1.202, 8.224, 13.02], [8.092, 7.309, 8.295], [8.284, 1.851, 9.642], [1.589, 0.293, 12.785], [6.59, 3.997, 10.232], [3.715, 9.208, 7.552], [6.977, 5.147, 11.298], [8.072, 8.354, 10.761], [5.203, 6.975, 5.91], [7.168, 4.373, 12.758], [8.313, 3.641, 7.879], [0.101, 9.48, 15.073], [0.053, 8.098, 14.153], [0.012, 2.103, 7.904], [10.335, 7.289, 9.785], [4.516, 6.73, 7.35], [3.172, 1.799, 6.031], [5.078, 5.465, 5.285], [3.427, 1.845, 7.642], [1.231, 5.224, 11.2], [10.085, 3.753, 9.776], [3.462, 0.288, 5.474], [4.916, 3.97, 7.597], [7.774, 10.135, 12.676], [6.48, 1.815, 11.6], [9.313, 2.744, 8.772], [2.478, 5.461, 12.201], [0.502, 9.185, 8.212], [2.955, 2.437, 19.086], [4.314, 4.298, 20.956], [1.837, 2.543, 22.714], [4.646, 6.048, 22.767], [9.896, 2.541, 22.768], [1.838, 6.045, 22.714], [8.296, 2.535, 19.172], [9.664, 5.986, 16.62], [3.204, 9.545, 21.24], [7.086, 9.546, 22.712], [5.791, 7.794, 22.342], [0.54, 4.29, 22.343], [4.314, 0.796, 20.957], [1.786, 7.796, 20.755], [0.539, 7.792, 22.342], [0.387, 0.837, 16.832], [5.415, 0.412, 17.533], [0.542, 0.791, 22.343], [8.454, 9.544, 21.24], [0.797, 4.449, 16.546], [8.213, 6.058, 19.189], [9.566, 0.792, 20.956], [4.364, 2.322, 17.172], [7.036, 7.791, 20.755], [3.4, 9.889, 14.759], [1.837, 9.543, 22.714], [7.969, 10.01, 15.284], [7.088, 6.047, 22.715], [2.944, 0.755, 16.94], [2.862, 9.606, 19.094], [7.214, 4.282, 18.679], [3.795, 5.768, 15.476], [2.82, 7.874, 17.068], [1.589, 7.886, 18.668], [1.716, 4.318, 18.608], [3.203, 6.047, 21.241], [5.789, 0.794, 22.343], [4.646, 9.544, 22.767], [7.084, 2.543, 22.712], [4.168, 9.445, 16.768], [9.381, 9.756, 16.693], [9.897, 6.042, 22.765], [1.786, 4.294, 20.757], [5.286, 8.529, 15.327], [8.453, 2.541, 21.242], [8.454, 6.042, 21.24], [4.644, 2.548, 22.769], [7.856, 9.548, 18.976], [5.848, 2.766, 18.485], [0.309, 9.35, 18.324], [9.564, 4.29, 20.957], [8.38, 1.014, 17.215], [3.204, 2.546, 21.24], [7.036, 0.794, 20.756], [8.629, 4.272, 17.251], [5.789, 4.296, 22.344], [9.695, 2.527, 17.076], [7.034, 4.296, 20.758], [0.5, 6.162, 18.311], [1.786, 0.796, 20.756], [9.565, 7.793, 20.953], [7.148, 7.671, 18.545], [8.612, 7.735, 17.062], [3.028, 6.076, 19.081], [6.992, 0.949, 18.654], [5.199, 2.752, 15.557], [4.315, 7.796, 20.954], [9.896, 9.542, 22.767], [1.657, 0.767, 18.55], [3.273, 4.23, 17.295], [4.203, 6.291, 17.354], [6.034, 5.692, 17.874], [5.382, 2.559, 13.288], [5.28, 8.081, 17.938], [5.697, 0.238, 13.984], [3.495, 4.166, 12.208], [1.648, 0.778, 14.794], [8.841, 5.124, 14.882], [0.244, 6.971, 15.295], [2.572, 2.862, 14.888], [0.514, 2.675, 18.603], [2.307, 4.601, 15.314], [9.89, 2.618, 15.059], [8.723, 3.603, 13.862]]}, "structure_after_r2SCAN": {"cell_angstrom": [10.5, 10.5, 28.0], "elements": "Si Si O O O O Si Si O Si Si Si O O Si O O O O O Si Si Si O Si Si O O Si Si O Si O O O O O Si Si O O O O O O O O O O O Si O Si O O O Si O O O Si O O O O O O O O Si Si O O O O O O O O Hf Hf O Hf Hf O O Hf O O Hf Hf O O O Hf O O O O O O O Hf O O Hf Hf Hf Hf O O Hf Hf O O O Hf Hf O O O O O O Hf O O Hf Hf O O O O Hf O O Hf O O O Hf O Hf O Y O O O Y O O O O Ta O Ta", "tags": "010100010111011111010101011000001110111100011011101101011010000110011010122222112222222112211212121211111112222112212221112122121212211111221111111111111111", "positions_angstrom": [[0.085, 1.847, 6.303], [1.121, 8.233, 9.347], [5.733, 1.923, 8.965], [1.468, 2.786, 11.348], [9.48, 2.924, 5.672], [9.494, 8.159, 6.243], [8.336, 3.964, 6.298], [1.13, 9.616, 11.867], [6.788, 7.422, 6.013], [3.086, 2.853, 11.376], [6.776, 2.375, 10.134], [4.824, 9.491, 13.923], [6.843, 3.628, 5.724], [3.333, 6.897, 11.737], [4.755, 7.556, 11.331], [3.765, 1.785, 12.302], [5.883, 6.395, 11.453], [10.089, 9.776, 11.403], [8.656, 5.58, 6.194], [9.224, 8.125, 13.268], [0.212, 9.227, 6.594], [0.449, 3.987, 11.013], [4.4, 2.756, 8.57], [9.906, 4.004, 12.268], [8.275, 7.118, 6.675], [8.72, 7.216, 9.802], [1.836, 9.134, 10.5], [4.267, 8.167, 5.231], [3.259, 9.254, 5.982], [3.869, 7.798, 8.35], [1.657, 8.867, 5.87], [5.261, 3.991, 5.985], [7.662, 2.111, 13.97], [8.322, 5.854, 10.592], [1.721, 5.465, 13.437], [4.216, 2.88, 5.36], [4.929, 8.732, 12.483], [7.411, 0.482, 13.924], [8.775, 9.1, 12.009], [3.561, 3.157, 9.863], [1.594, 2.156, 5.754], [10.28, 0.24, 6.107], [2.362, 7.375, 8.778], [4.695, 8.006, 9.765], [1.27, 8.364, 12.945], [8.092, 7.309, 8.295], [8.297, 1.89, 9.687], [1.519, 0.431, 12.628], [6.562, 4.035, 10.189], [3.715, 9.208, 7.552], [6.969, 5.211, 11.215], [8.061, 8.362, 10.761], [5.203, 6.975, 5.91], [7.16, 4.462, 12.681], [8.313, 3.641, 7.879], [0.185, 9.616, 15.018], [0.141, 8.25, 14.089], [0.012, 2.103, 7.904], [10.345, 7.323, 9.807], [4.516, 6.73, 7.35], [3.172, 1.799, 6.031], [5.078, 5.465, 5.285], [3.427, 1.845, 7.642], [1.37, 5.32, 10.933], [10.123, 3.804, 9.687], [3.462, 0.288, 5.474], [4.916, 3.97, 7.597], [7.855, 10.271, 12.564], [6.448, 1.862, 11.575], [9.313, 2.744, 8.772], [2.533, 5.569, 12.025], [0.502, 9.185, 8.212], [3.007, 2.747, 18.834], [4.358, 4.592, 20.687], [1.882, 2.837, 22.445], [4.691, 6.342, 22.499], [9.94, 2.835, 22.5], [1.882, 6.339, 22.446], [8.32, 2.839, 18.922], [9.675, 6.215, 16.454], [3.248, 9.839, 20.972], [7.13, 9.84, 22.444], [5.836, 8.088, 22.074], [0.584, 4.584, 22.075], [4.358, 1.09, 20.688], [1.83, 8.09, 20.486], [0.583, 8.086, 22.073], [0.413, 1.088, 16.638], [5.437, 0.716, 17.299], [0.586, 1.085, 22.075], [8.499, 9.838, 20.972], [0.796, 4.635, 16.416], [8.23, 6.332, 18.924], [9.61, 1.086, 20.687], [4.374, 2.621, 16.93], [7.081, 8.085, 20.486], [3.459, 10.108, 14.617], [1.882, 9.837, 22.445], [8.02, 10.166, 15.156], [7.132, 6.341, 22.446], [2.959, 1.044, 16.721], [2.954, 9.884, 18.815], [7.203, 4.569, 18.402], [3.727, 6.036, 15.167], [2.824, 8.132, 16.82], [1.626, 8.134, 18.421], [1.779, 4.586, 18.373], [3.247, 6.341, 20.972], [5.833, 1.088, 22.074], [4.69, 9.838, 22.499], [7.128, 2.837, 22.444], [4.156, 9.736, 16.656], [9.402, 10.019, 16.563], [9.941, 6.336, 22.497], [1.83, 4.588, 20.489], [5.248, 8.638, 15.261], [8.497, 2.835, 20.973], [8.498, 6.336, 20.972], [4.688, 2.842, 22.5], [7.918, 9.839, 18.665], [5.852, 3.055, 18.274], [0.376, 9.652, 18.197], [9.608, 4.584, 20.688], [8.413, 1.328, 16.966], [3.248, 2.84, 20.972], [7.08, 1.088, 20.488], [8.636, 4.508, 17.02], [5.833, 4.59, 22.076], [9.778, 2.805, 16.863], [7.078, 4.59, 20.489], [0.534, 6.428, 18.125], [1.831, 1.09, 20.487], [9.609, 8.087, 20.685], [7.167, 7.947, 18.275], [8.678, 7.981, 16.836], [3.097, 6.374, 18.818], [7.025, 1.257, 18.381], [5.376, 3.092, 15.43], [4.359, 8.09, 20.685], [9.94, 9.836, 22.499], [1.676, 1.035, 18.313], [3.332, 4.559, 17.06], [4.254, 6.601, 17.016], [6.107, 6.014, 17.514], [5.449, 2.748, 13.229], [5.277, 8.373, 17.816], [5.77, 0.362, 13.919], [3.572, 4.3, 12.108], [1.709, 1.021, 14.58], [8.906, 5.33, 14.698], [0.406, 7.07, 15.17], [2.677, 3.103, 14.834], [0.562, 2.925, 18.423], [2.266, 4.85, 15.11], [10.035, 2.83, 14.841], [8.782, 3.794, 13.709]]}, "run_times": ["melt and quench of 2 cells with the learned potential PET-MAD, 64 runs (156 atoms): 2,221 to 5,518 s each on 4 vCPUs (AMD EPYC, Intel Xeon).", "r²SCAN relaxation, 127 runs (156 atoms): 96 to 543 s each on 16 vCPUs (AMD EPYC, Intel Xeon).", "HSE06 single point, 4 runs (156 atoms): 345 to 803 s each on 16 vCPUs (AMD EPYC, Intel Xeon)."]}